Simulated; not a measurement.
{"formula": "Pt5AuZn4", "space_group": "P4/mmm", "property": "Mössbauer parameters", "of": {"nucleus": "197Au"}, "method": {"name": "r²SCAN", "program": "dft", "known_error": "Those of linear gold(I) were 11 to 38% too small, and those of square-planar gold(III) up to 1.9 mm/s off, most of all where the measured one is near zero."}, "notes": ["Spin–orbit coupling is left out, which can move the gradients at and beside Pt and Au. In our tests it moved some heavy elements' by next to nothing, and Bi's in Bi₂Se₃ by over half."], "values": {"sites": {"Au": {"isomer_shift_mm_per_s": null, "quadrupole_splitting_mm_per_s": -0.21, "Vzz_1e21_V_per_m2": -2.02, "asymmetry": 0, "Vzz_axis": "along c"}}}, "structure": {"cell": {"a": 2.868, "c": 17.735}, "sites": [["Pt", "1a", 0, 0, 0], ["Pt", "2g", 0, 0, 0.1938], ["Pt", "2g", 0, 0, 0.3849], ["Au", "1d", 0.5, 0.5, 0.5], ["Zn", "2h", 0.5, 0.5, 0.0972], ["Zn", "2h", 0.5, 0.5, 0.2916]], "relaxed_in": "r²SCAN", "starting_structure": "a calculated one from the Alexandria database"}, "ground_state": {"method": "r²SCAN", "program": "dft", "energy_above_hull_meV_per_atom": 12, "magnetic_order": "none"}, "notes_on_the_results": {"notes": ["The parameters are for atoms at rest. Velocities are for the γ ray of 77.3 keV. The splitting has the sign of eQVzz, for the ground level's tabulated quadrupole moment Q of +547 mb (Stone, IAEA, INDC(NDS)-0833, 2021).", "At Au the isomer shift comes out as −0.66 mm/s.", "By Löwdin's projections in the DFT code, Au's d orbitals hold 9.73 electrons, and dxy + dx²−y² − (dxz + dyz)/2 − dz² is +0.02, with z along the axis of Vzz. These counts move charge from anions to cations, so they compare only between sites with like neighbours, and to about 0.03 electron. A positive imbalance makes Vzz more positive, but uneven p orbitals, which aren't counted, often outweigh it.", "The isomer shift is against a source in Pt, from the density at the nucleus by a straight line that is fitted to the measured shifts of 12 sites. It misses those by nearly a fifth of their range, so the shift isn't given as a value."]}, "run_times": {"this_property": ["r²SCAN single point with electric field gradients (10 atoms, 2,646 k-points): 72 s on 4 vCPUs (Intel Xeon).", "r²SCAN single point with electric field gradients on a coarser k-mesh as a check (10 atoms, 1,296 k-points): 29 s on 4 vCPUs (Intel Xeon).", "r²SCAN single point (10 atoms, 576 k-points): 55 s on 4 vCPUs (Intel Xeon).", "Together these used 10 vCPU-minutes."]}}